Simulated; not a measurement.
{"formula": "In4Sn3O12", "space_group": "P1", "property": "band gap under pressure", "method": {"name": "r²SCAN, from cells of slightly less and more volume with the shape and atoms relaxed, at 0 K", "program": "dft", "known_error": "In our tests of r²SCAN on nine mostly stiff crystals without moments, the gap's dE/d ln V was on average 1.0 eV from the measured one and its dE/dP 7 meV per GPa, though a soft crystal's error per GPa can be many times that."}, "notes": ["The slopes leave out spin–orbit coupling, which can change them.", "The remaining notes are on the crystal's structure and ground state.", "The gap of an oxide of Zn, Cd, In or tetravalent Sn in r²SCAN is often half the real one."], "values": {"gap_slope_with_pressure_meV_per_GPa": 40.0, "gap_slope_with_log_volume_eV": -7.32, "least_direct_gap_slope_with_log_volume_eV": -8.29, "hydrostatic_bulk_modulus_GPa": 183}, "structure": {"cell": {"a": 6.214, "b": 6.28, "c": 12.418, "alpha": 99.69, "beta": 99.26, "gamma": 99.4}, "sites": [["In", "1a", 0, 0, 0], ["In", "1a", 0.0014, 0.0001, 0.5053], ["In", "1a", 0.0874, 0.2599, 0.2806], ["In", "1a", 0.2528, 0.5538, 0.0445], ["In", "1a", 0.5366, 0.1795, 0.6495], ["In", "1a", 0.7051, 0.4706, 0.9129], ["In", "1a", 0.7098, 0.4728, 0.4164], ["In", "1a", 0.79, 0.7312, 0.6952], ["Sn", "1a", 0.0821, 0.2639, 0.7804], ["Sn", "1a", 0.2546, 0.5438, 0.5466], ["Sn", "1a", 0.3961, 0.8681, 0.8461], ["Sn", "1a", 0.3989, 0.8659, 0.3477], ["Sn", "1a", 0.5314, 0.1893, 0.147], ["Sn", "1a", 0.7909, 0.7311, 0.1917], ["O", "1a", 0.0806, 0.9118, 0.2917], ["O", "1a", 0.0861, 0.9382, 0.8072], ["O", "1a", 0.2168, 0.2991, 0.6443], ["O", "1a", 0.2191, 0.2773, 0.1373], ["O", "1a", 0.2939, 0.5526, 0.8727], ["O", "1a", 0.2999, 0.5591, 0.3832], ["O", "1a", 0.3417, 0.9788, 0.5006], ["O", "1a", 0.3511, 0.9564, 0.01], ["O", "1a", 0.4379, 0.7722, 0.684], ["O", "1a", 0.4612, 0.7522, 0.1928], ["O", "1a", 0.4808, 0.1815, 0.8179], ["O", "1a", 0.4924, 0.1754, 0.3099], ["O", "1a", 0.5633, 0.452, 0.5561], ["O", "1a", 0.5738, 0.4406, 0.0571], ["O", "1a", 0.7076, 0.8056, 0.8861], ["O", "1a", 0.7156, 0.8106, 0.3901], ["O", "1a", 0.7977, 0.0399, 0.1412], ["O", "1a", 0.808, 0.4504, 0.2523], ["O", "1a", 0.8265, 0.0466, 0.6458], ["O", "1a", 0.8275, 0.4453, 0.7567], ["O", "1a", 0.9671, 0.6919, 0.0608], ["O", "1a", 0.9795, 0.2852, 0.9337], ["O", "1a", 0.9858, 0.6834, 0.5573], ["O", "1a", 0.9874, 0.2875, 0.4392]], "relaxed_in": "r²SCAN", "starting_structure": "a calculated one from the Materials Project"}, "ground_state": {"method": "r²SCAN", "program": "dft", "energy_above_hull_meV_per_atom": 39, "band_gap_eV": 1.8, "band_gap_with_spin_orbit_eV": 1.8, "magnetic_order": "none"}, "notes_on_the_results": {"notes": ["With 2% less and more volume (steps of 0.02 in ln V), and the shape and atoms relaxed, the pressure changes by +3.83 and −3.48 GPa, which is a bulk modulus of 183 GPa. Each 1% of volume changes a by 0.37%, b by 0.34% and c by 0.30%, and the angles too.", "The r²SCAN gap changes by +143 meV when squeezed and by −150 meV when stretched, so dE/d ln V is −7.32 eV and dE/dP is 40.0 meV per GPa.", "The least direct gap changes by +165 meV when squeezed and by −167 meV when stretched, so its dE/d ln V is −8.29 eV and its dE/dP is 45.4 meV per GPa."]}, "run_times": {"this_property": ["r²SCAN relaxation in a fixed cell, 9 runs (38 atoms, 100 k-points): from 1.8 min (3 steps) to 3.9 min (5 steps) on 16 vCPUs (AMD EPYC), summing to 28 min.", "r²SCAN single point with band energies, 3 runs (38 atoms, 24 k-points): from 37 s (bands at 51 k-points) to 55 s (bands at 61 k-points) on 16 vCPUs (AMD EPYC), summing to 2.3 min.", "Together these used 8.0 vCPU-hours."]}}